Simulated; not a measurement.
{"material": "amorphous SiO₂/largely crystalline HfO₂ with an oxide layer of 50% Ge and 50% Mo", "family": "dipole layers between amorphous silica and largely crystalline hafnia", "design": {"dopant": "Mo", "codopant": "Ge", "share": 50}, "added_cations_1e14_per_cm2": {"Ge": 3.63, "Mo": 3.63}, "method": "Learned potentials made this structure. NEP89 quenched the two films, and PET-MAD relaxed them, and then, with every mass set to 25 u, melted the middle of the stack at 5000 K, held it at 3200 K for 4.5 ps, cooled it to 1400 K in 9 ps and then to 100 K, and relaxed it. r²SCAN at 500 eV (PAW, Γ point, dipole correction) then relaxed it for up to 12 steps, towards 0.12 eV/Å. Atoms tagged 0 stayed where the potentials put them, and those tagged 2 moved as one body. The undoped stacks' and crystalline oxides' values were calculated beforehand in the DFT code, with the same PAW files. A threshold shift is the vacuum step of a blank, which is the same stack with a layer of HfO₂, less this stack's.", "check_against_measurements": "This method missed its check: for six elements, differences between mean shifts were 0.32 V off, where 0.25 was allowed and predicting no change gives 0.44. That supports a large change's direction, and not its size. The other quantities are unchecked. No measured shift was compared for Ge. No measured shift was compared for Mo.", "limits": "There is no silicon channel, gate metal or fixed charge, and the layer was put at the interface by hand. The potentials have no explicit long-range electrostatics. PET-MAD's energies favour large dipoles more than r²SCAN's do, so it probably exaggerates differences between layers. The slab's free faces can set its gap. The melt's height is fixed by an assumed volume for each oxide, which the added thickness mostly repeats.", "note": "This is one small glass. Its step scatters from glass to glass by 0.6 to 1.2 V, depending on the layer, so only the mean of many is a prediction. A state's shares are as the DFT code divides it among the atoms, and another division would give other shares.", "zero_of_the_shifts": "The blank only adds HfO₂ to HfO₂, which should shift nothing, yet its vacuum step lies 0.26 ± 0.05 V from that of the stack with no layer, for an unknown cause. So the zero of these shifts is unsure by about that much, and those from the blank were mostly more negative than the measured ones.", "threshold_shift_of_all_cells_V": {"mean": -0.362, "standard_error": 0.067, "cells": 127, "mean_from_the_stack_with_no_layer": -0.097}, "r2SCAN": {"vacuum_step_hafnia_less_silica_eV": -1.13, "slab_gap_eV": 2.386, "highest_filled_state_shares": {"O": 0.94, "Si": 0.0, "Hf": 0.05, "Ge": 0.0, "Mo": 0.0}, "lowest_empty_state_shares": {"O": 0.37, "Si": 0.0, "Hf": 0.06, "Ge": 0.0, "Mo": 0.56}, "threshold_shift_V": -0.015, "largest_force_left_eV_per_angstrom": 0.181, "dopants": {"Ge": {"effective_coordination_number": 4.51, "oxygen_bond_angstrom": 1.805, "share_of_its_oxygens_on_Si": 0.33, "share_of_its_oxygens_on_Hf": 0.67}, "Mo": {"effective_coordination_number": 4.24, "oxygen_bond_angstrom": 1.809, "share_of_its_oxygens_on_Si": 0.28, "share_of_its_oxygens_on_Hf": 0.56}}, "Si_O_Si_bridges": 41, "oxygens_on_one_Si": 14, "O_O_bonds": 0}, "structure_from_the_learned_potentials": {"cell_angstrom": [10.5, 10.5, 30.0], "elements": "O O O O O O O O O Si O O Si Si O Si Si Si O O O O O O O Si O O O O O Si O O O O O O O O O O Si Si Si O Si O O O Si O O O Si Si O O Si Si Si O Si O Si Si O O Si O Si Si O Hf O O Hf Hf Hf O O Hf Hf O O O O Hf O O O O Hf Hf Hf Hf Hf O O O O Hf Hf O O O Hf O Hf O O O Hf Hf O O Hf O O Hf O Hf O O O Hf Hf O O O O O O Hf O O O O O O O O O O O O Ge O O O O O O Mo O Ge O Ge Mo O O O O O O Mo O Ge O Mo O O", "tags": "0110111011010100010100100010011100100001110011011111110100010000010011112111221212211112112211111122211222221222112122222212122111112212221211111111111111111111111111111111", "positions_angstrom": [[2.528, 2.356, 7.81], [7.579, 9.684, 17.069], [9.373, 0.594, 10.512], [9.384, 2.866, 5.538], [1.581, 1.557, 14.849], [1.737, 5.464, 12.778], [8.011, 0.773, 12.716], [5.701, 1.542, 8.196], [4.044, 1.427, 10.347], [1.725, 8.471, 9.741], [9.777, 0.232, 5.807], [0.571, 2.813, 16.759], [1.121, 2.605, 8.584], [8.214, 1.48, 11.27], [4.651, 5.591, 5.268], [5.046, 5.304, 8.422], [5.757, 1.38, 6.583], [9.391, 9.624, 9.832], [10.267, 6.33, 7.623], [8.74, 3.015, 11.328], [6.161, 8.542, 7.925], [0.676, 4.146, 8.428], [0.122, 10.336, 13.334], [8.3, 8.687, 6.256], [2.06, 7.514, 8.408], [2.782, 2.344, 6.192], [5.471, 9.849, 9.933], [6.246, 7.569, 5.482], [6.214, 5.723, 7.39], [4.607, 5.504, 11.907], [0.171, 8.655, 10.201], [0.178, 5.232, 13.517], [2.756, 3.814, 5.504], [6.211, 10.37, 6.108], [6.771, 1.518, 10.546], [10.495, 1.789, 7.743], [9.468, 9.701, 8.262], [2.093, 6.323, 6.099], [4.251, 1.66, 5.97], [2.371, 9.954, 9.831], [1.448, 1.983, 10.063], [6.372, 7.29, 10.5], [6.706, 8.83, 6.428], [8.045, 3.649, 6.124], [7.628, 8.501, 15.964], [7.104, 5.162, 11.568], [3.29, 5.213, 6.086], [2.541, 9.715, 14.561], [9.052, 1.18, 15.248], [4.476, 6.286, 9.58], [2.538, 0.89, 10.65], [5.889, 4.438, 9.536], [2.294, 0.694, 12.263], [9.612, 5.264, 12.35], [1.117, 7.121, 7.137], [8.585, 4.635, 11.259], [1.428, 1.684, 5.543], [7.371, 4.934, 5.296], [9.78, 4.975, 8.389], [1.196, 3.116, 15.253], [6.162, 5.963, 5.785], [6.855, 2.518, 6.147], [9.676, 9.382, 6.691], [8.59, 4.231, 7.564], [10.389, 1.69, 6.111], [6.457, 8.607, 9.567], [3.717, 4.89, 7.616], [0.492, 8.458, 6.446], [1.652, 0.272, 13.721], [9.185, 5.216, 9.856], [5.487, 0.969, 9.73], [5.83, 5.728, 10.639], [3.529, 9.127, 24.732], [3.829, 8.4, 15.54], [7.006, 5.809, 20.95], [5.067, 3.398, 19.167], [1.78, 2.726, 24.302], [1.78, 7.975, 24.3], [10.278, 4.085, 18.36], [7.032, 6.686, 24.668], [1.873, 10.204, 18.847], [3.529, 5.311, 23.202], [5.28, 7.974, 24.3], [8.691, 7.319, 16.359], [8.81, 5.398, 19.001], [3.617, 7.455, 13.451], [0.183, 8.982, 15.581], [0.034, 0.062, 23.201], [8.408, 0.465, 19.108], [0.24, 7.937, 20.488], [0.028, 3.877, 24.726], [5.279, 9.442, 22.912], [10.281, 9.608, 19.298], [3.828, 9.582, 19.286], [5.184, 6.757, 20.52], [1.63, 1.025, 17.332], [5.318, 1.714, 20.606], [3.271, 7.824, 20.117], [0.031, 6.688, 24.668], [3.531, 1.437, 24.674], [1.781, 4.191, 22.91], [8.916, 6.73, 20.584], [7.016, 4.278, 18.791], [8.782, 9.446, 22.908], [1.782, 1.464, 22.72], [8.783, 6.716, 22.714], [8.78, 2.724, 24.295], [0.031, 9.129, 24.726], [8.352, 1.137, 17.052], [7.027, 3.875, 24.721], [5.277, 1.463, 22.714], [7.031, 1.436, 24.665], [8.891, 1.743, 20.673], [1.707, 6.577, 20.66], [5.28, 6.714, 22.717], [10.28, 0.327, 17.558], [5.278, 2.725, 24.295], [8.779, 4.194, 22.907], [8.786, 1.466, 22.712], [0.03, 5.31, 23.2], [1.783, 6.713, 22.717], [7.03, 0.059, 23.199], [6.457, 1.701, 16.42], [3.53, 3.878, 24.728], [10.442, 5.552, 21.166], [7.029, 5.311, 23.2], [3.53, 0.06, 23.206], [7.176, 2.843, 20.371], [4.216, 6.235, 15.91], [3.882, 0.24, 20.962], [3.616, 5.474, 20.965], [3.936, 8.884, 17.388], [1.783, 9.439, 22.908], [8.781, 7.978, 24.296], [10.262, 0.183, 20.988], [3.53, 6.686, 24.672], [0.03, 1.436, 24.672], [5.278, 4.192, 22.906], [8.356, 8.553, 19.731], [7.031, 9.127, 24.725], [8.062, 9.113, 14.503], [10.261, 2.87, 19.91], [3.524, 4.97, 17.947], [0.221, 3.728, 14.132], [10.487, 6.35, 14.606], [0.216, 7.974, 17.977], [5.698, 6.107, 16.844], [2.354, 2.453, 18.625], [0.765, 5.456, 17.136], [5.817, 6.17, 18.658], [4.614, 2.093, 14.291], [3.535, 2.882, 20.969], [6.195, 7.646, 15.998], [3.167, 3.771, 19.476], [5.704, 8.604, 19.966], [8.982, 0.034, 13.959], [3.58, 1.084, 16.752], [7.013, 9.801, 19.601], [0.089, 7.454, 16.272], [5.209, 9.927, 15.015], [2.4, 7.583, 10.984], [5.614, 0.388, 18.991], [1.598, 4.811, 19.55], [6.63, 4.668, 16.818], [2.459, 4.123, 15.43], [4.985, 1.103, 15.6], [2.088, 7.201, 15.981], [2.541, 5.518, 16.557], [8.488, 3.06, 17.885], [3.123, 6.449, 12.176], [7.947, 9.008, 10.074], [6.99, 0.301, 21.131]]}, "structure_after_r2SCAN": {"cell_angstrom": [10.5, 10.5, 30.0], "elements": "O O O O O O O O O Si O O Si Si O Si Si Si O O O O O O O Si O O O O O Si O O O O O O O O O O Si Si Si O Si O O O Si O O O Si Si O O Si Si Si O Si O Si Si O O Si O Si Si O Hf O O Hf Hf Hf O O Hf Hf O O O O Hf O O O O Hf Hf Hf Hf Hf O O O O Hf Hf O O O Hf O Hf O O O Hf Hf O O Hf O O Hf O Hf O O O Hf Hf O O O O O O Hf O O O O O O O O O O O O Ge O O O O O O Mo O Ge O Ge Mo O O O O O O Mo O Ge O Mo O O", "tags": "0110111011010100010100100010011100100001110011011111110100010000010011112111221212211112112211111122211222221222112122222212122111112212221211111111111111111111111111111111", "positions_angstrom": [[2.528, 2.356, 7.81], [8.021, 9.705, 16.969], [9.4, 0.554, 10.456], [9.384, 2.866, 5.538], [1.968, 1.576, 14.584], [1.984, 5.453, 12.319], [8.188, 0.842, 12.693], [5.701, 1.542, 8.196], [4.121, 1.47, 10.229], [1.779, 8.534, 9.688], [9.777, 0.232, 5.807], [1.07, 2.88, 16.479], [1.121, 2.605, 8.584], [8.311, 1.501, 11.22], [4.651, 5.591, 5.268], [5.046, 5.304, 8.422], [5.757, 1.38, 6.583], [9.426, 9.57, 9.827], [10.267, 6.33, 7.623], [8.903, 3.01, 11.221], [6.161, 8.542, 7.925], [0.676, 4.146, 8.428], [0.42, 10.344, 13.096], [8.3, 8.687, 6.256], [2.06, 7.514, 8.408], [2.782, 2.344, 6.192], [5.579, 9.844, 9.962], [6.246, 7.569, 5.482], [6.214, 5.723, 7.39], [4.866, 5.296, 11.906], [0.231, 8.659, 10.188], [0.567, 5.263, 13.247], [2.756, 3.814, 5.504], [6.211, 10.37, 6.108], [6.849, 1.537, 10.532], [10.495, 1.789, 7.743], [9.468, 9.701, 8.262], [2.093, 6.323, 6.099], [4.251, 1.66, 5.97], [2.371, 10.046, 9.605], [1.482, 2.022, 10.06], [6.316, 7.174, 10.354], [6.706, 8.83, 6.428], [8.045, 3.649, 6.124], [8.069, 8.53, 15.831], [7.301, 5.127, 11.591], [3.29, 5.213, 6.086], [2.881, 9.72, 14.335], [9.595, 1.295, 15.003], [4.288, 6.118, 9.719], [2.625, 0.917, 10.495], [5.976, 4.461, 9.484], [2.565, 0.661, 12.086], [9.818, 5.276, 12.273], [1.117, 7.121, 7.137], [8.774, 4.626, 11.244], [1.428, 1.684, 5.543], [7.371, 4.934, 5.296], [9.78, 4.975, 8.389], [1.629, 3.158, 14.952], [6.162, 5.963, 5.785], [6.855, 2.518, 6.147], [9.676, 9.382, 6.691], [8.59, 4.231, 7.564], [10.389, 1.69, 6.111], [6.508, 8.568, 9.555], [3.717, 4.89, 7.616], [0.492, 8.458, 6.446], [1.95, 0.251, 13.524], [9.212, 5.283, 9.833], [5.57, 0.966, 9.722], [5.998, 5.577, 10.706], [4.09, 9.229, 24.365], [4.268, 8.428, 15.177], [7.555, 5.903, 20.582], [5.612, 3.47, 18.817], [2.341, 2.829, 23.935], [2.342, 8.078, 23.932], [10.803, 4.168, 18.056], [7.593, 6.788, 24.301], [2.416, 10.271, 18.496], [4.09, 5.414, 22.834], [5.841, 8.077, 23.933], [9.161, 7.355, 16.156], [9.346, 5.493, 18.657], [3.897, 7.383, 13.064], [0.608, 9.019, 15.307], [0.594, 0.164, 22.834], [8.971, 0.574, 18.788], [0.805, 8.041, 20.182], [0.589, 3.979, 24.358], [5.84, 9.544, 22.545], [10.849, 9.702, 18.982], [4.377, 9.675, 18.919], [5.718, 6.87, 20.174], [2.165, 1.082, 16.98], [5.87, 1.797, 20.245], [3.836, 7.912, 19.751], [0.592, 6.79, 24.301], [4.092, 1.539, 24.307], [2.342, 4.293, 22.543], [9.475, 6.833, 20.227], [7.537, 4.389, 18.502], [9.343, 9.548, 22.541], [2.343, 1.566, 22.353], [9.344, 6.819, 22.347], [9.341, 2.827, 23.928], [0.592, 9.231, 24.359], [8.841, 1.245, 16.78], [7.588, 3.977, 24.354], [5.838, 1.565, 22.347], [7.592, 1.538, 24.298], [9.429, 1.838, 20.33], [2.262, 6.665, 20.29], [5.841, 6.816, 22.35], [10.805, 0.408, 17.237], [5.839, 2.828, 23.928], [9.34, 4.296, 22.54], [9.347, 1.568, 22.345], [0.59, 5.413, 22.833], [2.344, 6.815, 22.35], [7.591, 0.161, 22.832], [6.992, 1.649, 15.98], [4.091, 3.98, 24.361], [11.003, 5.646, 20.788], [7.59, 5.413, 22.833], [4.091, 0.162, 22.838], [7.715, 2.946, 20.068], [4.701, 6.267, 15.514], [4.422, 0.324, 20.595], [4.164, 5.564, 20.609], [4.398, 9.011, 16.993], [2.344, 9.542, 22.541], [9.342, 8.08, 23.929], [10.823, 0.288, 20.645], [4.091, 6.788, 24.305], [0.591, 1.538, 24.305], [5.839, 4.294, 22.538], [8.929, 8.644, 19.394], [7.592, 9.229, 24.358], [8.464, 9.207, 14.398], [10.815, 2.955, 19.595], [4.048, 4.993, 17.537], [0.622, 3.759, 13.862], [10.981, 6.412, 14.322], [0.774, 8.004, 17.693], [6.137, 6.11, 16.52], [2.905, 2.506, 18.276], [1.267, 5.504, 16.804], [6.295, 6.223, 18.331], [5.191, 2.148, 13.83], [4.081, 2.959, 20.62], [6.647, 7.7, 15.786], [3.71, 3.836, 19.123], [6.259, 8.686, 19.546], [9.334, 0.11, 13.787], [4.088, 1.232, 16.298], [7.568, 9.877, 19.148], [0.554, 7.489, 15.994], [5.599, 9.953, 14.559], [2.546, 7.771, 10.89], [6.147, 0.505, 18.618], [2.148, 4.883, 19.19], [7.132, 4.712, 16.515], [2.899, 4.166, 15.05], [5.486, 1.141, 15.144], [2.569, 7.253, 15.684], [3.029, 5.553, 16.182], [8.986, 3.13, 17.584], [3.422, 6.407, 11.744], [8.011, 8.873, 10.088], [7.53, 0.355, 20.747]]}, "run_times": ["melt and quench of 2 cells with the learned potential PET-MAD, 64 runs (172 atoms): 2,213 to 8,244 s each on 4 vCPUs (AMD EPYC, Intel Xeon).", "r²SCAN relaxation, 128 runs (172 atoms): 115 to 1,035 s each on 16 vCPUs (AMD EPYC, Intel Xeon).", "HSE06 single point, 4 runs (172 atoms): 483 to 725 s each on 16 vCPUs (AMD EPYC, Intel Xeon)."]}